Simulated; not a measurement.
{"formula": "Y2Ru3Si", "space_group": "P6_3/mmc", "property": "Mössbauer parameters", "of": {"nucleus": "99Ru"}, "method": {"name": "r²SCAN", "program": "dft", "known_error": "In our tests its isomer shifts missed 11 measured ones by 0.06 mm/s on average, of a range of 1.9."}, "notes": ["The parameters are for atoms at rest. Velocities are for the γ ray of 89.4 keV. The coupling is eQVzz, for the excited level's tabulated quadrupole moment Q of +231 mb (Stone, IAEA, INDC(NDS)-0833, 2021).", "The hyperfine field rests on the calculated magnetic order, leaves out its orbital and dipolar parts, which can be as large, and isn't given as a value. In our tests on two oxides, with parallel spins, it was 0.9 and 2.9 times the measured one.", "The isomer shift is against Ru metal, from the density at the nucleus by a straight line that is fitted to the measured shifts of 11 sites. Four of those are complex ions, which we calculated in salts of our own choice. We haven't compared this nucleus's calculated couplings with measured ones.", "The gradients are those of the magnetic state, whose order, uneven filling of the orbitals or slight distortion can give a site a gradient or an asymmetry that the structure's symmetry forbids.", "The remaining notes are on the crystal's structure and ground state.", "r²SCAN can give a metal moments that are too large, or that the real one lacks, and can choose the wrong order."], "caution": "The crystal's structure or ground state is in some doubt; see the notes after the results.", "values": {"sites": {"Ru": {"isomer_shift_mm_per_s": -0.04, "quadrupole_coupling_mm_per_s": -0.62, "Vzz_1e21_V_per_m2": -7.95, "asymmetry": 0.78, "Vzz_axis": "at right angles to c", "contact_hyperfine_field_T": null}}}, "structure": {"cell": {"a": 5.423, "c": 8.208}, "sites": [["Y", "4f", "1/3", "2/3", 0.0652], ["Ru", "6h", 0.8307, 0.6614, 0.25], ["Si", "2a", 0, 0, 0]], "relaxed_in": "r²SCAN", "starting_structure": "a calculated one from the Alexandria database"}, "ground_state": {"method": "r²SCAN", "program": "dft", "energy_above_hull_meV_per_atom": 81, "magnetic_order": "ferromagnetic", "kind_of_order_is_decided_in_this_method": false}, "notes_on_the_results": {"notes": ["At Ru the calculation gives a contact hyperfine field of −19.6 T, counted as positive along the crystal's net spin moment.", "By Löwdin's projections, Ru's d orbitals hold 7.35 electrons, and dxy + dx²−y² − (dxz + dyz)/2 − dz² is +0.23, with z along the axis of Vzz. These counts move charge from anions to cations, so they compare only between sites with like neighbours, and to about 0.03 electron. A positive imbalance makes Vzz more positive, but uneven p orbitals, which aren't counted, often outweigh it.", "The remaining notes are on the crystal's structure and ground state.", "The magnetic order is undecided, since the lowest states are too close to rank with confidence.", "The ground state leaves out spin–orbit coupling, which is strong on Ru, and can change or remove the moments, and with them the order and any gap."]}, "run_times": {"this_property": ["r²SCAN single point with electric field gradients, 2 runs (12 atoms, spin-polarised): 24 s (1,152 k-points) and 26 s (486 k-points) on 16 vCPUs.", "r²SCAN single point (12 atoms, 486 k-points, spin-polarised): 17 s on 16 vCPUs (AMD EPYC).", "Together these used 18 vCPU-minutes."]}}